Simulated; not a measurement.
{"formula": "TaMo3", "space_group": "P4/nmm", "property": "electric field gradients and quadrupole couplings", "method": {"name": "r²SCAN", "program": "dft", "known_error": "In our tests on 74 crystals, 83 quadrupole couplings of various elements lay typically 10% from the measured ones, and within 25% four times in five, though small ones can be far off."}, "notes": ["Spin–orbit coupling is left out, which can move the gradients at and beside Ta. In our tests it moved some heavy elements' by next to nothing, and Bi's in Bi₂Se₃ by over half."], "caution": "Some of these results are doubtful; see the notes after them.", "values": {"sites": null}, "structure": {"origin_choice": 2, "cell": {"a": 3.179, "c": 12.798}, "sites": [["Ta", "2c", 0.25, 0.25, 0.1889], ["Mo", "2c", 0.25, 0.25, 0.4373], ["Mo", "2c", 0.25, 0.25, 0.6823], ["Mo", "2c", 0.25, 0.25, 0.9403]], "relaxed_in": "r²SCAN", "starting_structure": "a calculated one from the Alexandria database"}, "ground_state": {"method": "r²SCAN", "program": "dft", "energy_above_hull_meV_per_atom": 0, "magnetic_order": "none"}, "notes_on_the_results": {"notes": ["The gradients are for atoms at rest. Vzz is the tensor's principal value of largest size, in 10²¹ V/m², and η its asymmetry. C_Q is the size of eQVzz/h, for ⁹⁵Mo, which has spin 5/2 and Q = −22 mb (Stone, IAEA, INDC(NDS)-0833, 2021). A site's number counts its element's sites in the structure's order. None is given as a value, since a gradient at Mo didn't settle.", "At Mo1, Vzz = −1.56 along c and η = 0, so ⁹⁵Mo has C_Q = 0.829 MHz and its highest NQR line at 0.249 MHz. A coarser mesh of k-points changes it by 10%.", "At Mo2, Vzz = +0.79 along c and η = 0, so ⁹⁵Mo has C_Q = 0.419 MHz and its highest NQR line at 0.126 MHz. A coarser mesh of k-points changes it by 16%.", "The gradient at Mo3 didn't settle, since its Vzz of about +0.25 changes by 0.12 on a coarser mesh of k-points.", "By Löwdin's projections, Mo1's d orbitals hold 5.21 electrons, and dxy + dx²−y² − (dxz + dyz)/2 − dz² is 0.00, with z along the axis of Vzz; Mo2's d orbitals hold 5.32 electrons, and dxy + dx²−y² − (dxz + dyz)/2 − dz² is −0.02, with z along the axis of Vzz. These counts move charge from anions to cations, so they compare only between sites with like neighbours, and to about 0.03 electron. A positive imbalance makes Vzz more positive, but uneven p orbitals, which aren't counted, often outweigh it.", "Vzz at other sites: Ta +1.91.", "At another element's site that isn't called unsure, a coarser mesh of k-points may change the gradient by up to a quarter, or by 0.04 × 10²¹ V/m² where it is small."]}, "run_times": {"this_property": ["r²SCAN single point with electric field gradients (8 atoms, 3,240 k-points): 21 s on 16 vCPUs (Intel Xeon).", "r²SCAN single point with electric field gradients (8 atoms, 1,452 k-points): 41 s on 4 vCPUs (Intel Xeon).", "r²SCAN single point (8 atoms, 676 k-points): 22 s on 4 vCPUs (Intel Xeon).", "Together these used 9.8 vCPU-minutes."]}}